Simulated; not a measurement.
{"formula": "Li2W2O7", "space_group": "P-1", "property": "point defect", "of": {"defect": "interstitial W"}, "method": {"name": "r²SCAN supercell at one k-point, searched from several starting structures in PBEsol, corrected for its size, and set against HSE06's band edges", "program": "VASP 6.6.1, with our DFT code for the band edges and the permittivity, and pydefect 0.10.1 for the correction"}, "notes": ["Charges from +6 to −2 were calculated, in a supercell of 88 atoms whose images lie 9.6 Å apart. There, at one mean-value k-point, away from Γ, VASP relaxed 29 defect structures with PBEsol, and then, with r²SCAN, the best at each charge that the defect held. A relaxation stops, often at its first step in the second functional, once it is predicted to gain under 4 meV more in the first or 8 meV in the second, and that gain is counted. One that runs out of steps may have up to 50 meV left. The size correction (after Kumagai and Oba) uses a static permittivity of 5.9 to 11.6 by axis.", "The band edges are HSE06's, by our DFT code, 5.1 eV apart. Aligned by the mean electrostatic potential, HSE06's valence-band top lies 0.71 eV below r²SCAN's, and its conduction-band bottom 0.43 eV above r²SCAN's, whose gap is 3.96 eV with the supercell's settings. These values leave out spin–orbit coupling, which narrows the ground state's gap by 0.03 eV. Unless it is said below, a deep level stays put while those edges move, so its depth changes by that edge's shift.", "The remaining notes are on the crystal's structure and ground state.", "In a wide-gap oxide of Ti, V, Nb, Ta, Mo or W, the gap in r²SCAN is typically 0 to 15% below the measured edge of absorption, by our tests."], "caution": "Some of these results are doubtful; see the notes after them.", "structure": {"cell": {"a": 5.06, "b": 7.049, "c": 8.33, "alpha": 69.66, "beta": 77.44, "gamma": 84.82}, "sites": [["Li", "2i", 0.3093, 0.2394, 0.4046], ["Li", "2i", 0.1409, 0.5024, 0.7666], ["W", "2i", 0.1873, 0.9507, 0.8354], ["W", "2i", 0.3017, 0.7466, 0.3221], ["O", "2i", 0.0497, 0.1063, 0.6323], ["O", "2i", 0.0799, 0.7118, 0.8679], ["O", "2i", 0.1801, 0.9144, 0.0749], ["O", "2i", 0.1789, 0.5217, 0.3201], ["O", "2i", 0.3553, 0.6868, 0.5362], ["O", "2i", 0.3529, 0.2522, 0.7999], ["O", "2i", 0.4607, 0.0623, 0.266]], "relaxed_in": "r²SCAN", "starting_structure": "a calculated one from the Materials Project"}, "values": {"stable_charges": null, "transition_levels": null, "formation_energy_with_fermi_level_at_valence_band_top_eV": null, "formation_energy_with_fermi_level_in_mid_gap_eV": null}, "ground_state": {"method": "r²SCAN", "program": "our DFT code", "energy_above_hull_meV_per_atom": 0, "magnetic_order": "none"}, "notes_on_the_results": {"notes": ["The defect's levels aren't settled, since at a charge of +6 the whole cell rearranged. Started from the same rearrangement, the perfect supercell gains nothing that matters in PBEsol, so the rearrangement is the defect's own, and reaches too far for this cell.", "The study goes on without counting those runs of the defect, so none of the numbers below is settled. As the Fermi level rises through the gap, the defect's charge goes from +6 to +5, then +4, then +3, then +2, then +1, then −1. (+6/+5) lies 1.02 eV above the valence-band top and 4.09 eV below the conduction-band bottom. (+5/+4) lies 2.00 eV above the valence-band top and 3.11 eV below the conduction-band bottom. (+4/+3) lies 3.00 eV above the valence-band top and 2.11 eV below the conduction-band bottom. (+3/+2) lies 3.35 eV above the valence-band top and 1.76 eV below the conduction-band bottom. (+2/+1) lies 3.85 eV above the valence-band top and 1.26 eV below the conduction-band bottom. (+1/−1) isn't settled: at a charge of 0, a further electron may well be held like the one before it, but this method can't show by how much. Whatever that state's energy, the charges +1 and −1 cross 4.83 eV above the valence-band top and 0.28 eV below the conduction-band bottom, so the donor level is at least that deep. The charge of −1 may not be stable at all, since the state at a charge of 0 may lie lower.", "At a charge of +4, it has 5 O at 1.75 to 2.03 Å, and 2 Li atoms have moved 1.4 to 1.5 Å away from it. At a charge of +3, with one unpaired electron and 57% of the atoms' spin on one W, it has 5 O at 1.78 to 2.03 Å, and 2 Li atoms have moved 1.4 to 1.5 Å away from it. At a charge of +5, with one unpaired electron and 80% of the atoms' spin on two W, it has 5 O at 1.75 to 1.99 Å, and one Li atom has moved 2.0 Å away from it. At a charge of +2, it has 5 O at 1.83 to 2.02 Å, and 2 Li atoms have moved 1.3 to 1.5 Å away from it. At a charge of +6, it has 6 O at 1.83 to 2.18 Å, and one O atom has moved 1.3 Å towards it.", "Formation energy, not settled: 1.06 eV with the Fermi level in mid-gap (−12.19 eV at the valence-band top and 5.59 eV at the conduction-band bottom), under the conditions of growth that favour the defect most, with a chemical potential, counted from the element at 0 K, of −1.65 eV for W, in equilibrium with solid Li₂WO₄ from the Materials Project and solid W₁₇O₄₇ from the Materials Project. Under the conditions that favour it least, it costs 4.34 eV more. Where the energy is below zero, the defect would form until it had moved the Fermi level.", "At a charge of +3 the defect can capture a hole from the valence-band top, which frees 3.00 eV. Its luminescence isn't settled, since its levels aren't, so these numbers are only for information. The atoms then move, by 3.3 amu^½ Å in mass-weighted distance, and give 0.78 eV to phonons, so the emission peaks at 2.22 eV. Of that relaxation, 0.52 eV is the correction for the cell's size, mostly for the ions' polarisation beyond it. The motion and its forces are only those within the cell. By the forces that set off that motion, the phonons' mean energy is 91 meV, and so the Huang–Rhys factor is 8.6. That makes the band 0.63 eV wide at half its height in the cold, and 0.65 eV at 300 K. The two states' parabolas cross 1.6 eV up, which is the classical barrier to capture without light. Any error in HSE06's gap passes into these energies.", "At a charge of +6 and 0 at least one starting structure didn't settle, or rearranged the whole cell, and is left out. Where W has a partly filled d or f shell, its levels are less sure, since r²SCAN misplaces such a shell. At a charge of +6 the correction for the cell's size is 5.2 eV. It takes the charge as a point, and hasn't been tested here at so high a charge, so what rests on that state is less sure than usual.", "These further numbers aren't settled. Another state at a charge of +6 isn't counted, since the whole cell rearranged. If it is counted, then by r²SCAN's own states, at +6, +5, +4, +3, +2, +1, 0 and −1, (+6/+5) lies 1.76 eV above the valence-band top, and (+1/0) lies 0.05 eV inside the conduction band.", "Each charge's spin was chosen at a k-point that splits degenerate levels, and in PBEsol unless another came close there, so a higher one may be the true one. Only its likeliest places were calculated, so a lower one may have been missed. At a charge of +5 it has pushed one Li so far that it may have taken that atom's site, and left that atom as the interstitial. The two may then cost less apart. Only the nearest neighbours are listed, so longer bonds may be left out.", "The remaining notes are on the crystal's structure and ground state.", "The crystal's relaxation moved far from the starting structure."], "on_the_method": {"known_error": "This sort of defect wasn't checked systematically, but donors' levels deeper than 0.1 eV were 0.4 eV from measured ones on average, and anion vacancies' 0.6 eV; formation energies were 0.5 eV off for Schottky and Frenkel pairs, nearly all in halides, and a like calculation of neutral oxygen vacancies was 0.8 eV off."}}, "run_times": {"this_property": ["Our DFT code, r²SCAN single point (22 atoms, 45 k-points): 18 s on 4 vCPUs (AMD EPYC).", "Our DFT code, HSE06 single point with band energies (22 atoms, 24 k-points, bands at 4 k-points): 87 s on 16 vCPUs (AMD EPYC).", "Our DFT code, r²SCAN single point with band energies (22 atoms, 72 k-points, bands at 4 k-points): 10 s on 16 vCPUs (AMD EPYC).", "Our DFT code, r²SCAN DFPT Γ-point phonons, permittivity and Born charges with their ground state (22 atoms, 45 k-points, further k-points of its own for the field's response): 45 s on 16 vCPUs (AMD EPYC).", "pydefect, finite-size charge corrections, 37 runs: 2 to 3 s each on 4 vCPUs, summing to 84 s.", "Its runs, timed or not, include those on the perfect crystal, and any on an element, but not those behind its hull of competing phases."]}}